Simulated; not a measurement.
{"formula": "Ca4AuGa", "space_group": "C2/c", "property": "electric field gradients and quadrupole couplings", "method": {"name": "r²SCAN", "program": "dft", "known_error": "These runs use's own PAW data, which differ from the ground state's."}, "notes": ["The gradients are for atoms at rest. Vzz is the tensor's principal value of largest size. A coupling is the size of eQVzz/h, for the isotope's tabulated quadrupole moment Q (Stone, IAEA, INDC(NDS)-0833, 2021). A site's number counts its element's sites in the structure's order.", "Spin–orbit coupling is left out, which can move the gradients at and beside Au. In our tests it moved some heavy elements' by next to nothing, and Bi's in Bi₂Se₃ by over half."], "caution": "Some of these results are doubtful; see the notes after them.", "values": {"sites": {"Ca1": {"Vzz_1e21_V_per_m2": -1.18, "asymmetry": 0.17, "isotope": "43Ca", "quadrupole_coupling_size_MHz": 1.16, "highest_NQR_line_MHz": 0.248}, "Ca2": {"Vzz_1e21_V_per_m2": 2.78, "asymmetry": 0.89, "isotope": "43Ca", "quadrupole_coupling_size_MHz": 2.74, "highest_NQR_line_MHz": 0.537}, "Au": {"Vzz_1e21_V_per_m2": 12.9, "asymmetry": 0.36, "Vzz_axis": "at 32° to its shortest bond (to Ca)", "isotope": "197Au", "quadrupole_coupling_size_MHz": 170, "highest_NQR_line_MHz": 86.8}, "Ga": {"Vzz_1e21_V_per_m2": 6.69, "asymmetry": 0.33, "isotope": "69Ga", "quadrupole_coupling_size_MHz": 27.7, "highest_NQR_line_MHz": 14.1}}}, "structure": {"cell": {"a": 9.614, "b": 13.825, "c": 6.804, "beta": 124.88}, "sites": [["Ca", "8f", 0.1286, 0.1789, 0.0969], ["Ca", "8f", 0.194, 0.442, 0.2563], ["Au", "4e", 0, 0.6357, 0.25], ["Ga", "4e", 0, 0.0018, 0.25]], "relaxed_in": "r²SCAN", "starting_structure": "a calculated one from the Alexandria database"}, "ground_state": {"method": "r²SCAN", "program": "dft", "energy_above_hull_meV_per_atom": 52, "magnetic_order": "none"}, "notes_on_the_results": {"notes": ["By Löwdin's projections in the DFT code, Au's d orbitals hold 9.70 electrons, and dxy + dx²−y² − (dxz + dyz)/2 − dz² is +0.01, with z along the axis of Vzz. These counts move charge from anions to cations, so they compare only between sites with like neighbours, and to about 0.03 electron. A positive imbalance makes Vzz more positive, but uneven p orbitals, which aren't counted, often outweigh it.", "The gradient at Au is less sure than the known error says. Those of linear gold(I) were 11 to 38% too small, and those of square-planar gold(III) up to 1.9 mm/s off, most of all where the measured one is near zero.", "At Ca1, Ca2 and Ga, a coarser mesh of k-points may change the gradient by up to a quarter, or by 0.04 × 10²¹ V/m² where it is small.", "Where the asymmetry is near 1, Vzz's sign and axis say little."]}, "run_times": {"this_property": ["r²SCAN single point with electric field gradients (12 atoms, 504 k-points): 4.3 min on 4 vCPUs (Intel Xeon).", "r²SCAN single point with electric field gradients on a coarser k-mesh as a check (12 atoms, 240 k-points): 95 s on 4 vCPUs (Intel Xeon).", "r²SCAN single point (12 atoms, 240 k-points): 20 s on 16 vCPUs (AMD EPYC).", "Together these used 29 vCPU-minutes."]}}